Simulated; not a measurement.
{"formula": "GeI2", "space_group": "P6_3mc", "property": "phonon spectrum", "method": {"name": "harmonic phonons by finite displacements in r²SCAN+rVV10", "program": "The DFT code for the forces and phonopy 4.13 for the interpolation, with our own scripts for the force constants and sums", "known_error": "In our tests of r²SCAN on insulators without moments, the highest optical frequency at Γ, without any longitudinal shift, was typically 1.3% from the measured one (91 crystals) and the entropy at 298 K 1.2% (62), with nine in ten within about 6 and 4%, but one soft polar mode was 30% too low."}, "notes": ["The force constants are from frozen waves at 4 distinct wavevectors, on a superlattice that is at least 8 Å across.", "The LO–TO splitting is from Born charges and ε∞ found by perturbation theory with r²SCAN.", "The sums over the modes are given whether or not the crystal survives to each temperature, and leave out anharmonicity and thermal expansion.", "An instability between the calculated wavevectors could be missed, as could a weak one to a uniform strain.", "The Debye temperature is that of a Debye spectrum with the same mean frequency, and can lie far from the usual one, which rests on the sound waves.", "The dispersion's lines are in the reciprocal axes of the conventional cell, and run from Γ up to the wave that doubles the primitive cell. A point with * is interpolated, which is least sure for the lowest branches, and can make a real mode imaginary. At ζ = 0 the longitudinal modes have their shift for that direction. On a superlattice under 10 Å across, a low mode with * can be off by half or more, as one was in our test of HfVGe.", "The values leave out spin–orbit coupling.", "The remaining notes are on the crystal's structure and ground state.", "The gap of a halide in r²SCAN+rVV10 is typically 25 to 35% too narrow, by our tests.", "With spin–orbit coupling a gap in r²SCAN+rVV10 is usually too narrow, so it needn't be nearer the real one than the gap without."], "caution": "Some of these results are doubtful; see the notes after them.", "structure": {"cell": {"a": 4.22, "c": 13.831}, "sites": [["Ge", "2b", "1/3", "2/3", 0], ["I", "2a", 0, 0, 0.1265], ["I", "2b", "1/3", "2/3", 0.3735]], "relaxed_in": "r²SCAN+rVV10", "starting_structure": "a calculated one from the Materials Cloud three-dimensional crystals database, as copied in the data set Massive Atomic Diversity"}, "values": {"has_imaginary_modes": false, "highest_frequency_cm-1": 188, "optical_frequencies_at_gamma_cm-1": [17, 17, 36, 62, 62, 65, 65, 83, 83, 86, 86, 98, 105, 176, 188], "frequencies_at_zone_boundary_cm-1": {"A": [12, 12, 12, 12, 24, 24, 63, 63, 63, 63, 85, 85, 85, 85, 102, 102, 188, 188], "M": [43, 47, 49, 51, 55, 58, 58, 60, 69, 71, 82, 85, 88, 91, 98, 99, 159, 166], "L": [47, 47, 48, 48, 56, 56, 59, 59, 71, 71, 84, 84, 89, 89, 99, 99, 163, 163]}, "dispersion_cm-1": {"(ζ, 0, 0)": {"ζ = 0": [0, 0, 0, 17, 17, 36, 62, 65, 65, 83, 83, 86, 86, 98, 105, 161, 176, 188], "ζ = 1/8*": [14, 28, 32, 34, 36, 38, 61, 66, 80, 82, 84, 85, 96, 101, 111, 161, 168, 177], "ζ = 1/4*": [28, 42, 47, 49, 55, 60, 61, 67, 72, 75, 79, 83, 91, 94, 133, 142, 155, 167], "ζ = 3/8*": [40, 47, 50, 53, 55, 58, 60, 63, 72, 75, 78, 81, 94, 95, 107, 109, 159, 166], "ζ = 1/2": [43, 47, 49, 51, 55, 58, 58, 60, 69, 71, 82, 85, 88, 91, 98, 99, 159, 166]}, "(ζ, ζ, 0)": {"ζ = 0": [0, 0, 0, 17, 17, 36, 62, 65, 65, 83, 83, 86, 86, 98, 105, 161, 176, 188], "ζ = 1/6*": [31, 42, 54, 54, 58, 64, 65, 67, 69, 71, 77, 80, 89, 91, 139, 142, 146, 158], "ζ = 1/4*": [48, 49, 56, 59, 59, 64, 67, 68, 71, 73, 76, 77, 86, 87, 117, 119, 141, 146], "ζ = 1/3*": [55, 56, 56, 58, 58, 63, 74, 74, 76, 77, 77, 79, 79, 79, 121, 124, 124, 127], "ζ = 1/2": [43, 47, 49, 51, 55, 58, 58, 60, 69, 71, 82, 85, 88, 91, 98, 99, 159, 166]}, "(0, 0, ζ)": {"ζ = 0": [0, 0, 0, 17, 17, 36, 62, 62, 65, 65, 83, 83, 86, 86, 98, 105, 188, 188], "ζ = 1/8*": [3, 3, 7, 17, 17, 35, 62, 62, 65, 65, 84, 84, 86, 86, 99, 104, 188, 188], "ζ = 1/4*": [7, 7, 13, 16, 16, 33, 62, 62, 64, 64, 84, 84, 85, 85, 99, 104, 188, 188], "ζ = 3/8*": [10, 10, 14, 14, 19, 29, 63, 63, 64, 64, 84, 84, 85, 85, 100, 103, 188, 188], "ζ = 1/2": [12, 12, 12, 12, 24, 24, 63, 63, 63, 63, 85, 85, 85, 85, 102, 102, 188, 188]}}, "density_of_states": {"bin_width_cm-1": 10, "percent_of_modes": [0, 1, 2, 4, 8, 17, 15, 15, 9, 9, 2, 3, 2, 2, 3, 5, 3, 1, 0]}, "mean_frequency_cm-1": 81, "mean_frequency_by_element_cm-1": {"Ge": 94, "I": 75}, "debye_temperature_of_the_mean_frequency_K": 156, "widest_gap_cm-1": 0, "zero_point_energy_meV_per_atom": 15.1, "vibrational_free_energy_meV_per_atom": {"50 K": 13, "100 K": 3, "200 K": -32, "298 K": -79, "600 K": -267, "1000 K": -578}, "vibrational_entropy_J_per_K_mol_atoms": {"50 K": 11.4, "100 K": 24.9, "200 K": 41.0, "298 K": 50.8, "600 K": 68.1, "1000 K": 80.8}, "isochoric_heat_capacity_J_per_K_mol_atoms": {"50 K": 16.3, "100 K": 22.0, "200 K": 24.1, "298 K": 24.6, "600 K": 24.8, "1000 K": 24.9}, "isochoric_specific_heat_at_298_K_J_per_g_K": 0.226, "mean_on_site_force_constant_N_per_m": {"Ge": 48, "I": 47}, "rms_displacement_along_one_axis_at_298_K_Å": {"Ge": 0.162, "I": 0.129}, "rms_displacement_along_one_axis_at_0_K_Å": {"Ge": 0.057, "I": 0.045}, "rms_displacement_by_axis_at_298_K_Å": {"Ge": {"c": 0.187, "perpendicular to c": 0.149}, "I": {"c": 0.141, "perpendicular to c": 0.123}}}, "measured": ["Measured on GeI2 (P-3m1): standard entropy 32 cal/(mol K) (298.15 K).", "Measured on GeI2 (P-3m1): standard entropy 32 cal/(mol K), or 44.6 J/(K·mol of atoms) (298.15 K)."], "ground_state": {"method": "r²SCAN+rVV10", "program": "dft", "energy_above_hull_meV_per_atom": 0, "magnetic_order": "none"}, "notes_on_the_results": {"notes": ["The optical frequencies at Γ are without the shift of the longitudinal modes, which takes none above the highest.", "The zone's boundary is listed only where a wave doubles the cell. The softest mode there has 74% of its kinetic energy on I and 26% on Ge, and moves the atoms mostly perpendicular to c.", "The spectrum has no gap wider than 6 cm⁻¹.", "The displacements are rough, since they rest on long waves that slide layers, chains or molecules past one another."]}, "run_times": {"this_property": ["r²SCAN+rVV10 single point (6 atoms, 256 k-points): 15 s on 4 vCPUs (Intel Xeon).", "r²SCAN+rVV10 single point, 22 runs: from 19 s (6 atoms, 256 k-points) to 59 s (12 atoms, 128 k-points) on 16 vCPUs, summing to 13 min.", "r²SCAN DFPT permittivity and Born charges with their ground state (6 atoms, 98 k-points, further k-points of its own for the field's response): 43 s on 4 vCPUs (Intel Xeon).", "phonopy, phonon spectrum and thermal properties from given force constants (6 atoms): 2 s on 4 vCPUs (AMD EPYC).", "phonopy, phonon density of states from given force constants (6 atoms): 1 s on 4 vCPUs (AMD EPYC).", "phonopy, phonon dispersion from given force constants (6 atoms): 1 s on 4 vCPUs (AMD EPYC).", "Together these used 3.5 vCPU-hours."]}}